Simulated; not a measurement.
{"formula": "SrSnF6", "space_group": "R-3", "property": "band gap", "method": {"name": "HSE06, without phonons or spin–orbit coupling, but for the values that name the coupling", "program": "dft"}, "notes": ["The change that spin–orbit coupling makes to the gap is from HSE06 made self-consistent with it."], "caution": "The crystal's structure or ground state is in some doubt; see the notes after the results.", "structure": {"cell": {"a": 6.03, "c": 15.206}, "sites": [["Sr", "3a", 0, 0, 0], ["Sn", "3b", 0, 0, 0.5], ["F", "18f", 0.0353, 0.4504, 0.2416]], "relaxed_in": "r²SCAN", "starting_structure": "a guess, made by putting other elements into another crystal's structure, and relaxing or resizing it with learned potentials"}, "values": {"band_gap_eV": 8.12, "gap_type": "direct", "valence_top_at": "Γ", "conduction_bottom_at": "Γ", "least_direct_gap_eV": 8.12, "band_gap_with_spin_orbit_eV": 8.11, "least_direct_gap_with_spin_orbit_eV": 8.11}, "ground_state": {"method": "r²SCAN", "program": "dft", "energy_above_hull_meV_per_atom": 16, "band_gap_eV": 6.71, "band_gap_with_spin_orbit_eV": 6.7, "magnetic_order": "none"}, "notes_on_the_results": {"notes": ["The remaining notes are on the crystal's structure and ground state.", "The crystal lies 16 meV per atom above another structure of this formula, one from our own calculations in space group P4_2/m."], "on_the_method": {"known_error": "In our tests on 19 halides to which it gave over 6 eV, HSE06 was 2 eV narrower than the measured gap on average."}}, "run_times": {"this_property": ["HSE06 single point with band energies (8 atoms, 3×3×3 k-mesh, bands at 3 k-points): 9 s on 16 vCPUs (AMD EPYC).", "HSE06 single point (8 atoms, 3×3×3 k-mesh): 6 s on 16 vCPUs (AMD EPYC).", "HSE06+SOC single point (8 atoms, 3×3×3 k-mesh): 20 s on 16 vCPUs (AMD EPYC).", "Together these used 9.3 vCPU-minutes."]}}